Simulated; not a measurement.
{"material": "amorphous Si₅₃Zr₂₁La₁₄P₁₂ oxide", "nominal_atomic_percent": {"La": 4.68, "O": 66.56, "P": 4.01, "Si": 17.73, "Zr": 7.02}, "how_its_cells_were_made": "The learned potential PET-MAD-S 1.6 cooled 6 melts of about 100 atoms (starting temperature 3800 to 4200 K) at 84 to 92 K/ps, with its pressure corrected to DFT's, to 45% of their starting temperature, and then to 300 K in a few ps. VASP, in r²SCAN+rVV10 without spin, then relaxed each glass's atoms and volume at 0 K. Springs kept the hot anions from pairing. So fast a quench leaves more disorder than a real glass has, and the composition may really crystallise or unmix.", "cell": "Number 5 of 6. One cell's values scatter about the glass's.", "atoms_in_the_cell": {"La": 6, "O": 69, "P": 4, "Si": 18, "Zr": 7}, "structure": {"method": "A learned potential's quench, last relaxed in r²SCAN+rVV10 by our DFT code.", "cubic_cell_side_angstrom": 11.443, "positions_angstrom": {"La": [[4.35, 1.95, 2.03], [3.39, 6.34, 5.15], [9.01, 1.69, 8.37], [3.64, 7.84, 10.16], [1.98, 9.69, 6.39], [7.24, 4.66, 3.37]], "O": [[1.2, 8.54, 11.22], [4.9, 0.74, 9.25], [10.55, 6.79, 4.36], [7.46, 9.22, 9.89], [2.43, 1.71, 9.89], [7.35, 0.54, 9.66], [7.79, 6.07, 7.3], [10.72, 8.94, 5.77], [7.89, 3.64, 7.97], [4.77, 2.14, 6.46], [2.24, 3.45, 2.23], [4.86, 5.56, 9.72], [8.06, 8.97, 7.0], [8.89, 2.31, 11.05], [0.46, 8.91, 8.12], [10.03, 4.7, 10.86], [6.43, 3.23, 1.51], [3.29, 5.73, 2.49], [0.95, 4.83, 4.24], [9.72, 7.1, 0.06], [1.48, 7.62, 5.3], [4.12, 3.97, 0.63], [11.22, 6.6, 6.96], [11.12, 2.21, 3.85], [9.53, 10.83, 9.29], [5.49, 6.3, 3.6], [5.27, 6.42, 0.84], [0.1, 2.47, 10.89], [8.63, 9.86, 2.71], [7.3, 4.29, 5.64], [8.32, 11.42, 6.83], [8.29, 10.87, 0.32], [0.48, 6.55, 9.53], [5.68, 7.87, 8.27], [11.22, 11.37, 6.71], [5.38, 3.04, 4.08], [9.71, 7.95, 8.61], [1.96, 0.98, 2.49], [3.65, 3.76, 8.48], [3.84, 10.81, 2.39], [3.56, 6.12, 7.66], [2.0, 5.53, 0.21], [6.1, 9.44, 2.34], [0.14, 1.47, 8.63], [7.88, 5.19, 0.98], [6.13, 2.96, 10.13], [3.92, 8.15, 2.46], [5.89, 0.94, 0.35], [2.27, 0.51, 7.35], [10.47, 3.3, 1.55], [3.36, 1.72, 4.41], [4.14, 8.45, 6.02], [6.82, 0.43, 2.77], [2.01, 10.47, 4.14], [0.8, 11.28, 10.81], [1.6, 10.09, 1.7], [0.96, 2.39, 6.17], [5.78, 10.27, 7.07], [4.39, 9.35, 0.18], [3.37, 3.94, 5.33], [3.55, 9.32, 8.35], [0.04, 6.07, 2.03], [8.42, 2.59, 3.08], [9.65, 0.72, 1.88], [7.04, 10.14, 4.79], [5.66, 4.77, 7.42], [9.85, 4.53, 3.6], [10.64, 9.79, 0.9], [7.66, 6.02, 10.1]], "P": [[2.28, 10.98, 2.77], [4.31, 2.73, 5.13], [4.4, 5.07, 8.34], [7.24, 4.68, 7.08]], "Si": [[0.77, 1.13, 7.11], [0.91, 1.33, 10.12], [2.79, 4.67, 1.32], [11.14, 5.55, 3.5], [11.26, 7.42, 8.38], [6.01, 1.35, 10.24], [11.33, 7.46, 5.58], [7.15, 10.35, 3.19], [8.82, 5.81, 11.25], [4.6, 9.45, 1.75], [10.21, 3.17, 11.43], [4.62, 6.67, 2.29], [0.7, 9.98, 0.34], [9.98, 2.97, 3.04], [9.42, 10.63, 1.52], [8.16, 10.61, 10.16], [7.25, 10.27, 6.38], [4.83, 8.96, 7.4]], "Zr": [[6.02, 4.6, 11.39], [7.76, 1.57, 1.38], [9.98, 9.82, 7.42], [1.5, 2.86, 4.17], [3.63, 1.75, 8.25], [7.65, 7.59, 8.7], [0.27, 6.68, 0.11]]}}, "density": {"method": "The volume that VASP's r²SCAN+rVV10 gave after the learned potential's quench.", "known_error": "It was 4% from the measured density (root mean square) in 45 oxide glasses and dense films.", "g_per_cm3": 3.55}, "thermal_conductivity": {"method": "Calculated by the harmonic theory of Allen and Feldman, in r²SCAN+rVV10 without spin, by our plane-wave PAW DFT code. That relaxed the cell's atoms again at its volume, to 0.003 eV/Å, and found its force constants by perturbation theory, at 500 eV and Γ. They were interpolated to 4×4×4 wavevectors, with the long-ranged forces of the Born charges. A mode's diffusivity sums its couplings to the others by the heat flux, and we gave that sum's delta function a Gaussian's standard deviation of 1.3 meV, which is four spacings of the lower half of the modes. The modes have Bose–Einstein statistics, and the structure is frozen at every temperature. Anharmonicity, the long free paths of sound waves, any electrons' heat and a film's interfaces are left out.", "known_error": "It usually reads low, and it failed its check on films. For about 55 bulk oxide glasses at room temperature, it gave a median 0.8 of the measured value, and 0.65 to 1.1 for eight in ten. About a quarter of those were measured as diffusivities, which we multiplied by our own heat capacities. For 19 oxide and nitride films the median was 0.8 too, but that range was 0.5 to 1.6, and it predicted the changes between one laboratory's films no better than assuming none. In–Zn and In–Ga–Zn oxides read 0.45 to 0.75, and no oxide of Hf or Zr could be checked. Other temperatures are nearly unchecked, and the cold values can be much lower still, as Si₃N₄'s was at 100 K.", "at_300_k_w_per_m_k": 0.639, "along_x_y_and_z_at_300_k_w_per_m_k": [0.661, 0.616, 0.641], "by_temperature_w_per_m_k": {"100 K": 0.368, "150 K": 0.475, "200 K": 0.547, "250 K": 0.599, "300 K": 0.639, "400 K": 0.696, "500 K": 0.733, "600 K": 0.757}}, "dielectric_response": {"method": "Perturbation theory in r²SCAN+rVV10 by our DFT code, on a shifted 2×2×2 mesh, with the ions' part from the harmonic modes at Γ. One soft mode can dominate that part in a cell.", "known_error": "These weren't themselves checked against measurements. In 356 oxide cells both constants were a median 2% above those of a method in VASP, whose static constant erred by about 25% against measured oxides. That one was 1.6 to 1.8 times too high for five of nine films with much La or Zr, and only 0.4 to 0.6 of the four highest measured constants, those of Nb₂O₅, SrTa₂O₆, LaLuO₃ and a bismuth borate.", "electronic_dielectric_constant": 2.87, "static_dielectric_constant": 10.3, "mean_born_charges_e": {"La": 4.0, "O": -1.92, "P": 3.87, "Si": 3.31, "Zr": 4.73}}, "run_times": ["r²SCAN+rVV10 relaxation, perturbation theory with a field and Allen–Feldman sums in our DFT code (104 atoms): 625 s on 16 vCPUs (AMD EPYC)."]}